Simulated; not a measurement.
{"material": "amorphous Ge₄₂Se₃₀S₂₈", "nominal_atomic_percent": {"Ge": 42.0, "S": 28.0, "Se": 30.0}, "how_its_cells_were_made": "A learned potential (a NEP) cooled 6 melts of about 100 atoms (starting temperature 1200 K) at 0.7 K/ps, under 0.3 GPa, and another, PET-MAD, annealed them. VASP, in r²SCAN+rVV10 without spin, then relaxed each glass's atoms and volume at 0 K. The melts were cooled under a load, which was chosen to bring six trial glasses near their measured densities. So fast a quench leaves more disorder than a real glass has, and the composition may really crystallise or unmix.", "cells": 6, "density": {"method": "The volume that VASP's r²SCAN+rVV10 gave after the learned potential's quench.", "known_error": "It was about 4% under the measured density in 32 chalcogenide glasses and films.", "g_per_cm3": 3.94}, "thermal_conductivity": {"method": "Calculated by the harmonic theory of Allen and Feldman, in r²SCAN+rVV10 without spin, by our plane-wave PAW DFT code. That relaxed each cell's atoms again at its volume, to 0.003 eV/Å, and found its force constants by perturbation theory, at 300 eV and Γ. They were interpolated to 4×4×4 wavevectors, with the long-ranged forces of the Born charges. A mode's diffusivity sums its couplings to the others by the heat flux, and we gave that sum's delta function a Gaussian's standard deviation of 0.49 to 0.51 meV, which is four spacings of the lower half of the modes. The modes have Bose–Einstein statistics, and the structure is frozen at every temperature. Anharmonicity, the long free paths of sound waves, any electrons' heat and a film's interfaces are left out.", "known_error": "It usually reads low, and it failed its check on changes. For about 35 chalcogenide glasses and films at room temperature, it gave a median of about 0.75 of the measured value, and 0.6 to 1.15 for eight in ten. Most bulk selenides read about 0.7, as did Ge₂Sb₂Te₅, the best-measured film, while one laboratory's films and two Te-rich glasses mostly read high. It followed the changes among bulk Ge–Ga–Se glasses, but among like tellurides it did worse than assuming none. Other temperatures are unchecked, and many such glasses soften or crystallise below 600 K.", "numerical_tests": "In tests on about ten chalcogenide cells, another k-point moved the value at 300 K by up to 4%, and the recommended 500 eV by about 1% at most. Leaving out the Born charges' forces lowered it by 2 to 6%. VASP's force constants, with our own sum, gave 7% more in one cell. Twice the atoms moved GeSe₂'s by −1 ± 3%.", "at_300_k_w_per_m_k": 0.201, "its_standard_error_over_the_cells": 0.003, "by_cell_at_300_k_w_per_m_k": {"1": 0.207, "2": 0.204, "3": 0.195, "4": 0.206, "5": 0.188, "6": 0.205}, "thermal_diffusivity_at_300_k_mm2_per_s": 0.139, "by_temperature_w_per_m_k": {"100 K": 0.172, "150 K": 0.188, "200 K": 0.195, "250 K": 0.199, "300 K": 0.201, "400 K": 0.203, "500 K": 0.205, "600 K": 0.205}}, "minimum_thermal_conductivity": {"method": "Cahill and Pohl's formula, for comparison, with the speeds of sound from Voigt's averages of VASP's r²SCAN+rVV10 elastic constants. For those a learned potential proposed how the ions follow a strain.", "known_error": "It reads high. For about 35 chalcogenides, the value at 300 K was a median 1.3 times the measured one, and 1.1 to 2.1 for eight in ten. Such cells' Young's moduli average about 14% under the measured ones, so the speeds are probably a little low.", "longitudinal_and_transverse_speeds_km_per_s": [2.87, 1.6], "at_300_k_w_per_m_k": 0.37, "at_high_temperature_w_per_m_k": 0.38}, "thermodynamics": {"method": "Our harmonic sums over the same r²SCAN+rVV10 modes of our DFT code, at constant volume.", "known_error": "They weren't checked against measurements. They leave out anharmonicity, expansion, the glass transition and the configurational entropy.", "heat_capacity_j_per_g_k": {"100 K": 0.243, "150 K": 0.303, "200 K": 0.336, "250 K": 0.354, "300 K": 0.365, "400 K": 0.377, "500 K": 0.384, "600 K": 0.387}, "vibrational_entropy_at_300_k_j_per_k_and_mole_of_atoms": 36.0, "zero_point_energy_mev_per_atom": 32.8}, "vibrations": {"method": "Our sums over the same harmonic r²SCAN+rVV10 modes and Allen–Feldman diffusivities of our DFT code, with the cells pooled. A participation ratio is 1 where all atoms share a mode's energy equally.", "known_error": "They weren't checked against measurements. In four cells of various glasses, VASP's wavenumbers agreed within about 5 cm⁻¹ (root mean square). So small a cell describes the lowest band poorly, and overstates a localised mode's participation ratio.", "columns": ["per cent of the modes", "their mean diffusivity in mm²/s", "per cent of the conductivity at 300 K", "their mean participation ratio at Γ", "per cent of the infrared intensity at Γ, by the Born charges of every cell"], "by_wavenumber_per_cm": {"0 to 50": [10.1, 0.399, 31.3, 0.41, 1.3], "50 to 100": [22.2, 0.216, 36.7, 0.44, 5.3], "100 to 150": [17.6, 0.131, 17.3, 0.4, 8.9], "150 to 200": [11.9, 0.066, 5.8, 0.23, 12.3], "200 to 250": [10.6, 0.04, 3.0, 0.15, 15.1], "250 to 300": [11.0, 0.04, 3.0, 0.14, 18.4], "300 to 350": [6.3, 0.032, 1.3, 0.08, 14.9], "350 to 400": [7.9, 0.031, 1.4, 0.07, 19.4], "400 to 450": [2.3, 0.015, 0.2, 0.05, 4.5]}}, "dielectric_response": {"method": "Perturbation theory in r²SCAN+rVV10 by our DFT code, on one shifted k-point, with the ions' part from the harmonic modes at Γ. One soft mode can dominate that part in a cell, so these are medians over every cell.", "known_error": "These weren't checked against measurements, and defect levels in a quenched cell's gap can inflate them. In 99 chalcogenide cells the electronic constant was a median 6% above that of a method in VASP, and the static one 9%. In cell 3, the program warned that the k-points may be too few for this response.", "electronic_dielectric_constant": 7.59, "static_dielectric_constant": 14.1, "mean_born_charges_e": {"Ge": 2.35, "S": -1.83, "Se": -1.57}}, "run_times": ["r²SCAN+rVV10 relaxation, perturbation theory with a field and Allen–Feldman sums in our DFT code, 6 runs (100 atoms): 690 to 954 s each on 16 vCPUs (AMD EPYC)."]}